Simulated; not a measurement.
{"formula": "Sc2HfPd5", "space_group": "Pbam", "property": "electric field gradients and quadrupole couplings", "method": {"name": "r²SCAN", "program": "our DFT code", "known_error": "In our tests on 74 crystals, 83 quadrupole couplings of various elements lay typically 10% from the measured ones, and within 25% four times in five, though small ones can be far off."}, "notes": ["The gradients are for atoms at rest. Vzz is the tensor's principal value of largest size. A coupling is the size of eQVzz/h, for the isotope's tabulated quadrupole moment Q (Stone, IAEA, INDC(NDS)-0833, 2021). A site's number counts its element's sites in the structure's order.", "Spin–orbit coupling is left out, which can move the gradients at and beside Hf. In our tests it moved some heavy elements' by next to nothing, and Bi's in Bi₂Se₃ by over half."], "caution": "Some of these results are doubtful; see the notes after them.", "structure": {"cell": {"a": 5.6, "b": 10.814, "c": 4.488}, "sites": [["Sc", "4g", 0.153, 0.3546, 0], ["Hf", "2b", 0, 0, 0.5], ["Pd", "2d", 0, 0.5, 0.5], ["Pd", "4g", 0.1687, 0.1036, 0], ["Pd", "4h", 0.1259, 0.7518, 0.5]], "relaxed_in": "r²SCAN", "starting_structure": "a calculated one from the Alexandria database"}, "values": {"sites": {"Sc": {"Vzz_1e21_V_per_m2": 0.4, "asymmetry": 0.36, "Vzz_axis": "at 50° to its shortest bond (to Pd)", "isotope": "45Sc", "quadrupole_coupling_size_MHz": 2.13, "highest_NQR_line_MHz": 0.45}, "Hf": {"Vzz_1e21_V_per_m2": -16.7, "asymmetry": 0.65, "isotope": "177Hf", "quadrupole_coupling_size_MHz": 1361, "highest_NQR_line_MHz": 279}, "Pd1": {"Vzz_1e21_V_per_m2": -8.71, "asymmetry": 0.48, "isotope": "105Pd", "quadrupole_coupling_size_MHz": 139, "highest_NQR_line_MHz": 40.1}, "Pd2": {"Vzz_1e21_V_per_m2": -5.05, "asymmetry": 0.66, "isotope": "105Pd", "quadrupole_coupling_size_MHz": 80.6, "highest_NQR_line_MHz": 22.5}, "Pd3": {"Vzz_1e21_V_per_m2": 6.79, "asymmetry": 0.92, "isotope": "105Pd", "quadrupole_coupling_size_MHz": 108, "highest_NQR_line_MHz": 29.0}}}, "ground_state": {"method": "r²SCAN", "program": "our DFT code", "energy_above_hull_meV_per_atom": 52, "magnetic_order": "none"}, "notes_on_the_results": {"notes": ["The gradient at Pd1, Pd2 and Pd3 is what is left of large parts that cancel. In our repeats of gradients over 0.3 × 10²¹ V/m² that passed our other checks, our DFT code's and VASP's sizes differed by over a quarter at 3 of 36 sites of Pd and 12 of 55 of Pt.", "At Hf, Pd1, Pd2 and Pd3, a coarser mesh of k-points may change the gradient by up to a quarter, or by 0.04 × 10²¹ V/m² where it is small.", "Where the asymmetry is near 1, Vzz's sign and axis say little."]}, "run_times": {"this_property": ["Our DFT code, r²SCAN single point with electric field gradients, 2 runs (16 atoms): 30 s (336 k-points) and 39 s (640 k-points) on 16 vCPUs (Intel Xeon)."]}}